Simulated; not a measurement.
{"guest": "Ag", "face": "Rh(211)", "about": "Ag in place of Rh, from the face inwards. That bears on whether it gathers at the face of a growing film of Rh, or is buried in it. The face was cut from the crystal with a = 3.81 Å. It has (111) terraces three atoms wide, between (100) steps. In r²SCAN+rVV10 a thinner clean slab has a lower magnetic state, which isn't used.", "method": "Plane-wave PAW DFT in VASP 6.6.1, with its usual datasets at 450 eV. rev-vdW-DF2 made the structures, from the proposals of the learned potential PET-MAD. RPBE, BEEF-vdW and r²SCAN+rVV10 are single points on those, with all lengths scaled to each one's own lattice. The face is an ideal one, in a small cell with no other defect, and energies are electronic unless they say otherwise. The slab is Rh56, 10.0 Å thick with its lowest 16 atoms held, in a cell of 0.71 nm² by 23.6 Å. Its k-mesh is 3×3 for structures and 4×4 shifted for energies, which are extrapolated from a Gaussian smearing of 0.2 eV, and have a dipole correction. The slab's runs have no spin, and each state was tested for a magnet from one start in rev-vdW-DF2. Against rev-vdW-DF2's, lengths are +1.2% in RPBE, +1.2% in BEEF-vdW, -0.3% in r²SCAN+rVV10. The guest is counted from solid Ag, and the atom that it replaces from solid Rh.", "search": "One Rh atom was replaced in each of 4 of its planes. At each site, PET-MAD relaxed 32 starts up to 1.5 Å off the site, and DFT the lowest one or two that stayed within 2.4 Å of it and left the other atoms on theirs. Any structure in which whole planes of the film had slid was set aside, even if lower, since these values are for the unfaulted film. The guest may be lower between the atoms, on top of the face, or where a neighbour has filled the site, none of which is sought here, and nor is any barrier.", "known_errors": ["Our check against measurements, mostly quoted ones, had only lone atoms in pure metals, with no halogen and only two on a lattice site. It added the interstitials' zero-point energies. For the deepest H's energy against the enthalpy of solution in the bulk, in 14 cases (H), rev-vdW-DF2 was off by a mean 0.11 eV (24% of their mean size), and by 21% in the changes between them, which met our mark. The first figure is 42% in RPBE, 52% in BEEF-vdW and 23% in r²SCAN+rVV10. For the face's state against the deepest, beside the enthalpy of segregation, in 15 cases (C, S, Si and H), rev-vdW-DF2 was off by a mean 0.29 eV (23% of their mean size), and by 56% in the changes between them, which missed our mark. The first figure is 25% in RPBE, 25% in BEEF-vdW and 30% in r²SCAN+rVV10. Those on a lattice site were off by 0.70 eV (50%) and 0.75 eV (79%), against measurements that we had marked beforehand as weak.", "In random samples, the differences between a case's states and tops moved by a mean 0.01 eV (1% of their mean size) and at most 0.10 eV, in 174 cases, with two more k-points each way in rev-vdW-DF2. Lone atoms' formation energies then moved by a mean 0.01 eV (1% of their mean size) and at most 0.14 eV, in 171 cases. The Bader charges' grid wasn't tested.", "Our DFT code, a second code with its own datasets, differed on the energies between states and tops by a mean 0.02 eV (1% of their mean size) and at most 0.14 eV, in 122 cases, and in r²SCAN+rVV10 by a mean 0.02 eV (1% of their mean size) and at most 0.15 eV, in 122 cases. It didn't repeat the formation energies.", "On lattice sites, a larger slab moved those differences in rev-vdW-DF2 by a mean 0.11 eV (13% of their mean size) and at most 0.53 eV, in 18 cases, and the formation energies by a mean 0.09 eV (5% of their mean size) and at most 0.59 eV, in 20 cases.", "Between the atoms, a larger slab moved those differences in rev-vdW-DF2 by a mean 0.08 eV (4% of their mean size) and at most 0.37 eV, in 9 cases, and the formation energies by a mean 0.05 eV (4% of their mean size) and at most 0.20 eV, in 9 cases.", "With three times the starts, on the same potential, 1 of 119 states and 1 of 15 tops were new or over 0.05 eV lower."], "sites": [{"site_under_the_outermost_atoms_Å": 0.0, "the_guest_lies": "in the site", "formation_energy_eV": {"rev-vdW-DF2": -0.42, "RPBE": -0.38, "BEEF-vdW": -0.39, "r²SCAN+rVV10": -0.41, "range": "0.04 eV, 10% of their mean size", "signs": "agree"}, "energy_over_that_at_4.5_Å_eV": {"rev-vdW-DF2": -1.57, "RPBE": -1.55, "BEEF-vdW": -1.54, "r²SCAN+rVV10": -1.59, "range": "0.05 eV, 3% of their mean size", "signs": "agree"}, "in_rev-vdW-DF2": {"move_off_the_site_Å": 0.3, "height_over_the_clean_face's_outermost_atoms_Å": 0.29, "nearest_neighbours_Å": {"Rh": [2.79, 2.79, 2.79, 2.82, 2.82, 2.84, 2.84]}, "bader_charge_e": 0.02, "largest_move_of_a_film_atom_Å": 0.08, "it_and_its_neighbours_Å": "Ag 0.00 0.00 0.29; Rh 1.70 -1.38 -1.44; Rh -1.82 -2.10 0.00; Rh 1.69 2.20 0.00; Rh -2.61 0.37 -0.72; Rh -0.89 2.48 -0.72; Rh -0.87 -1.03 -2.21; Rh 0.83 1.06 -2.21"}}, {"site_under_the_outermost_atoms_Å": 0.7, "the_guest_lies": "in the site", "formation_energy_eV": {"rev-vdW-DF2": 0.09, "RPBE": 0.12, "BEEF-vdW": 0.09, "r²SCAN+rVV10": 0.1, "range": "0.03 eV, of values near zero", "signs": "agree"}, "energy_over_that_at_4.5_Å_eV": {"rev-vdW-DF2": -1.06, "RPBE": -1.05, "BEEF-vdW": -1.06, "r²SCAN+rVV10": -1.08, "range": "0.03 eV, 3% of their mean size", "signs": "agree"}, "in_rev-vdW-DF2": {"move_off_the_site_Å": 0.43, "height_over_the_clean_face's_outermost_atoms_Å": -0.31, "nearest_neighbours_Å": {"Rh": [2.73, 2.73, 2.73, 2.73, 2.77, 2.77, 2.98, 2.98, 3.02]}, "bader_charge_e": 0.03, "largest_move_of_a_film_atom_Å": 0.06, "it_and_its_neighbours_Å": "Ag 0.00 0.00 -0.31; Rh 0.97 -2.53 0.00; Rh 2.68 -0.44 0.00; Rh -2.48 0.25 -1.44; Rh -0.74 2.38 -1.44; Rh -1.60 -2.22 -0.72; Rh 1.85 2.01 -0.72; Rh -0.74 -1.12 -2.97; Rh 0.95 0.95 -2.97; Rh 1.80 -1.47 -2.23"}}, {"site_under_the_outermost_atoms_Å": 2.2, "the_guest_lies": "in the site", "formation_energy_eV": {"rev-vdW-DF2": 0.96, "RPBE": 1.0, "BEEF-vdW": 0.97, "r²SCAN+rVV10": 0.97, "range": "0.04 eV, 4% of their mean size", "signs": "agree"}, "energy_over_that_at_4.5_Å_eV": {"rev-vdW-DF2": -0.19, "RPBE": -0.17, "BEEF-vdW": -0.18, "r²SCAN+rVV10": -0.21, "range": "0.04 eV, 21% of their mean size", "signs": "agree"}, "in_rev-vdW-DF2": {"move_off_the_site_Å": 0.03, "height_over_the_clean_face's_outermost_atoms_Å": -2.26, "nearest_neighbours_Å": {"Rh": [2.67, 2.68, 2.68, 2.71, 2.71, 2.72, 2.73, 2.73, 2.75, 2.75, 2.75, 2.75]}, "bader_charge_e": 0.05, "largest_move_of_a_film_atom_Å": 0.06, "it_and_its_neighbours_Å": "Ag 0.00 0.00 -2.26; Rh 1.71 -1.39 -3.77; Rh 0.83 1.11 0.04; Rh -0.93 -1.04 0.04; Rh -0.89 -1.05 -4.58; Rh 0.85 1.09 -4.58; Rh -1.72 1.40 -0.68; Rh 1.71 2.12 -2.22; Rh -1.74 -2.10 -2.22; Rh -0.90 2.49 -3.00; Rh -2.62 0.38 -3.00; Rh 2.57 -0.33 -1.34; Rh 0.83 -2.46 -1.34"}}, {"site_under_the_outermost_atoms_Å": 4.5, "the_guest_lies": "in the site", "formation_energy_eV": {"rev-vdW-DF2": 1.15, "RPBE": 1.17, "BEEF-vdW": 1.15, "r²SCAN+rVV10": 1.18, "range": "0.03 eV, 3% of their mean size", "signs": "agree"}, "in_rev-vdW-DF2": {"move_off_the_site_Å": 0.01, "height_over_the_clean_face's_outermost_atoms_Å": -4.53, "nearest_neighbours_Å": {"Rh": [2.72, 2.72, 2.72, 2.72, 2.72, 2.73, 2.73, 2.73, 2.73, 2.74, 2.74, 2.74]}, "bader_charge_e": 0.03, "largest_move_of_a_film_atom_Å": 0.06, "it_and_its_neighbours_Å": "Ag 0.00 0.00 -4.53; Rh 1.73 -1.41 -6.09; Rh -0.86 2.46 -5.31; Rh -2.58 0.35 -5.31; Rh 0.87 1.05 -2.18; Rh -0.85 -1.06 -2.18; Rh 0.88 1.04 -6.90; Rh -0.85 -1.07 -6.90; Rh 2.58 -0.35 -3.73; Rh 0.86 -2.46 -3.73; Rh -1.74 1.42 -2.96; Rh 1.73 2.12 -4.54; Rh -1.73 -2.12 -4.54"}}], "run_times": ["rev-vdW-DF2 single points on a crystal at several volumes in VASP, 2 runs (1 atoms): 347 to 361 s each on 16 vCPUs (AMD EPYC).", "RPBE single points on a crystal at several volumes in VASP, 2 runs (1 atoms): 27 to 28 s each on 16 vCPUs (AMD EPYC, Intel Xeon).", "BEEF-vdW single points on a crystal at several volumes in VASP, 2 runs (1 atoms): 242 to 414 s each on 16 vCPUs (AMD EPYC, Intel Xeon).", "r²SCAN+rVV10 single points on a crystal at several volumes in VASP, 2 runs (1 atoms): 82 to 118 s each on 16 vCPUs (AMD EPYC).", "a search with the learned potential PET-MAD, 5 runs (56 atoms): 36 to 90 s each on 16 vCPUs (AMD EPYC, Intel Xeon).", "rev-vdW-DF2 relaxation of a slab in VASP, with the learned potential PET-MAD choosing the steps, 6 runs (56 atoms): 1,141 to 1,761 s each on 16 vCPUs (AMD EPYC, Intel Xeon).", "rev-vdW-DF2 single point on a slab in VASP, with Bader's charges by critic2, 5 runs (56 atoms): 820 to 1,266 s each on 16 vCPUs (AMD EPYC, Intel Xeon).", "RPBE, BEEF-vdW and r²SCAN+rVV10 single points on a slab in VASP, 5 runs (56 atoms): 3,254 to 4,162 s each on 16 vCPUs (AMD EPYC, Intel Xeon).", "rev-vdW-DF2 test for spin in VASP, 5 runs (56 atoms): 4,342 to 10,908 s each on 16 vCPUs (AMD EPYC)."]}